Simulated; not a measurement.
{"formula": "Cu3CoF8", "space_group": "P1", "property": "refractive index and optical absorption", "method": {"name": "r²SCAN+U by independent particles, moved to HSE06's gap, without excitons, local fields, phonons or spin–orbit coupling", "program": "dft", "known_error": "We have no test on magnets, and in our tests on 54 other crystals with direct gaps over 1.2 eV, it missed the refractive index measured below the gap by 3% on average."}, "notes": ["The onsets share the error of HSE06's gap. In our tests on 44 magnetic insulators of 3d metals, HSE06 missed the measured gap, mostly an edge of absorption, by 0.7 eV on average, and was usually too wide.", "The remaining notes are on the crystal's structure and ground state.", "r²SCAN+U can choose the wrong magnetic order, or give one to a crystal that really has none.", "With a U, an order of the d orbitals can distort a crystal far more than it really does."], "caution": "Some of these results are doubtful; see the notes after them.", "structure": {"cell": {"a": 3.916, "b": 6.518, "c": 6.606, "alpha": 71.36, "beta": 89.51, "gamma": 78.87}, "sites": [["Cu", "1a", 0, 0, 0], ["Cu", "1a", 0.061, 0.8112, 0.5921], ["Cu", "1a", 0.3769, 0.4096, 0.0059], ["Co", "1a", 0.4433, 0.2155, 0.5973], ["F", "1a", 0.0574, 0.8351, 0.31], ["F", "1a", 0.0843, 0.746, 0.9046], ["F", "1a", 0.3471, 0.4775, 0.7064], ["F", "1a", 0.3845, 0.3713, 0.2899], ["F", "1a", 0.4858, 0.0516, 0.9376], ["F", "1a", 0.5456, 0.8961, 0.5792], ["F", "1a", 0.9001, 0.2917, 0.0245], ["F", "1a", 0.9556, 0.1669, 0.6333]], "relaxed_in": "r²SCAN+U (U = 2.3 eV on Co)", "starting_structure": "a calculated one from the Alexandria database"}, "values": {"refractive_index_at_long_wavelengths": 1.62, "electronic_permittivity": 2.63, "refractive_index_at_589_nm": 1.69, "refractive_index_at_589_nm_by_polarisation": {"at 10° from b": 1.58, "nearly perpendicular to the bc plane": 1.66, "nearly perpendicular to the ab plane": 1.82}, "birefringence_at_long_wavelengths": 0.171, "birefringence_at_589_nm": 0.239, "abbe_number": 8.9, "onset_of_direct_absorption_at_1_per_μm_eV": 2.9, "onset_above_band_gap_eV": 0.01, "onset_of_direct_absorption_at_10_per_μm_eV": 3.25, "direct_absorption_at_589_nm_per_μm": 0, "efficiency_of_an_ideal_solar_cell_0.5_μm_thick_by_direct_absorption_percent": 5.6}, "ground_state": {"method": "r²SCAN+U", "program": "dft", "energy_above_hull_meV_per_atom": 90, "magnetic_order": "antiferromagnetic"}, "notes_on_the_results": {"notes": ["Every transition is moved up by 1.98 eV, which makes the least direct gap 2.89 eV, as in HSE06. That is also its band gap.", "The transition across r²SCAN+U's least direct gap is forbidden or nearly so: its Kane energy 2|p|²/m is under 0.01 eV. No transition at that point up to 3.0 eV higher has a mean Kane energy of 1 eV.", "Some polarisation reaches 1 per μm at 2.89 eV, and at 3.08 eV all of them do, a spread of 0.18 eV. The first polarisation lies at 4° from c and the last at 36° from b, 85° apart.", "Up to 10 eV, the mean ε₂, smoothed, has peaks of 2.5 at 3.6 eV, 1.4 at 4.8 eV and 1.2 at 8.2 eV.", "Sunlight (AM1.5G) offers 2.5 mA/cm² above the band gap of 2.89 eV, of which a film 500 nm thick on a mirror, with no reflection at its front, absorbs 2.4. With only the radiative loss of a perfect absorber with that gap, a film's efficiency would be 5.6%. That is as uncertain as the absorption near the edge.", "The shift exceeds the gap that it corrects, so the strength of the absorption near the edge is uncertain. Where that absorption is strong, the index is uncertain too, even at long wavelengths. In a magnet one shift for all transitions is crude, and those within an ion's own shell, which colour many such crystals, are missing.", "The remaining notes are on the crystal's structure and ground state.", "The crystal's relaxation began in space group Cm with 12 atoms in the primitive cell, and didn't keep that symmetry.", "The crystal has moments on Cu, which has no U, and in our tests on such compounds the gap in r²SCAN+U was typically a third of HSE06's."]}, "run_times": {"this_property": ["HSE06 single point with band energies (24 atoms, 3×3×3 k-mesh, bands at 8 k-points, spin-polarised): 3.1 min on 16 vCPUs (AMD EPYC).", "r²SCAN+U single point with independent-particle optics, 2 runs (24 atoms, 144 k-points, spin-polarised): 4.2 min (1 k-point for the optics, 41 empty bands) and 54 min (79 empty bands) on 16 vCPUs (AMD EPYC).", "Together these used 16 vCPU-hours."]}}